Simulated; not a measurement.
{"property": "capture of carriers at a defect's level", "host": "α-Al₂O₃", "formula": "Al2O3", "space_group": "R-3c", "defect": "F on a site of O next to Ga on a site of Al", "symbol": "F_O–Ga_Al", "level": "(0/-1)", "series": ["Capture at the levels of F_O–Ga_Al in α-Al₂O₃", "Capture at the (0/-1) level of F_O in α-Al₂O₃, alone and with a neighbouring defect", "Capture at the (0/-1) level of Ga_Al in α-Al₂O₃, alone and with a neighbouring defect"], "method": "Every value is calculated by DFT, and not measured, in our plane-wave PAW DFT code. Each is under its method's name: the screened hybrid HSE06; DD-r²SCAN, which is r²SCAN with a share of 1/ε∞ = 0.322 of unscreened exact exchange; the middle-range hybrid HISS; or plain r²SCAN, whose gap is too narrow. The cell has 190 sites, on r²SCAN's lattice, with one mean-value k-point and smooth cutoffs centred on 510 eV (HSE06 and HISS) and 570 eV (DD-r²SCAN and r²SCAN). Each charge's start came from a search of many sites, shapes and spins in r²SCAN and HSE06, on an earlier build. HSE06 relaxed those starts. To find two states that a downhill path joins, one charge's structure is then given the other charge and relaxed. Each method relaxed both states at those spins, and followed each along the line through the minima, with closed shells kept unpolarised. Lower electronic states were searched for at both minima's structures, and not at the other points. The points take a looser SCF tolerance than the default, which moved a test's energy by under 0.2 meV. Where the carrier leaves its orbital on the defect, the difference of the two curves is extended as a straight line. Levels have Kumagai and Oba's correction (Phys. Rev. B 89, 195205), and count from that method's own band edges. The ions beyond the cell are added, as a second vibration that a point charge displaces, to the relaxation energies, Huang–Rhys factors, light, barriers and cross-sections. Cross-sections follow Alkauskas, Yan and Van de Walle (Phys. Rev. B 90, 075202), on each method's anharmonic curves. All take HSE06's electron–phonon coupling with the bands within 26 meV of the edge, uncorrected for the cell's charge, and a point charge's Sommerfeld factor at HSE06's harmonic mean mass. That analysis is by our own code. There is no spin–orbit coupling, dispersion term, vibrational entropy or narrowing of the gap by vibrations.", "lab_check": {"result": "This kind missed most of the marks that were set before it was compared with measurements. Only its levels passed. The figures are HSE06's, mostly for Si, Ge and GaN, and no gate oxide or silicon nitride was checked.", "levels": "Passed in HSE06 and DD-r²SCAN, and missed in the other two. 55 of 57 were found, and missed by 0.13 eV on average (10% of the gap), and by up to 0.67. DD-r²SCAN's missed by 0.13, HISS's by 0.18 and r²SCAN's by 0.28. Differences within a host missed by 0.14 eV, which is 90% of their mean size, though those over 0.2 eV had the right sign in 93% of pairs. The only three in oxides (Ga₂O₃ and ZnO) were all about 0.4 eV too shallow (34 to 71% of their depth). HSE06's gaps of GaN and AlN are 8% too narrow, and the other hybrids' 5 to 16% too wide. Oxides' gaps may be further off.", "relaxation_energies": "Missed. 20 were too large by 0.17 eV on average (53% of the measured mean), as an offset and not a factor, and the other hybrids' were larger still. In GaN about 0.07 eV of that comes from how the measured ones are defined. Changes within a host were good to 28%, and those over 0.1 eV had the right sign in 96% of pairs. Ten phonon energies were 37% too low, largely as they leave out the ions beyond the cell.", "light": "Missed. All 16 energies were too low, by 0.45 eV on average (17%; DD-r²SCAN's missed by 12% and HISS's by 11%) and by up to 1.3 in ZnO, though changes over 0.2 eV within a host all had the right sign. Ten widths in GaN were within 11% on average, but their order was unreliable.", "cross_sections": "Missed badly. 30 of 44 got a value. The 16 that release under three times their relaxation energy were off by a median factor of 10, and by up to 10⁵. The other 14 were off by a median factor of about 6,000, and by up to 10¹⁰ or more, nearly all too low, as were all 7 at attractive centres.", "barriers": "Missed. The cross-sections' own had a value for only 11, which missed by 0.02 eV on average, or as much as their size. Of the 16 classical barriers on the curves, 8 were under 0.1 eV, and the rest were 0.12 to 2.3 eV. So a high barrier or a small cross-section here doesn't show that the real capture is slow."}, "known_error": "A random sample, of 69 levels of 25 defects, was repeated in HSE06 in a cell about twice as large, at one k-point. In gaps over 2 eV the levels moved by 0.3% of the gap on average, the relaxation energies by 1.5% of their mean and the barriers by 5% of theirs. In narrower gaps those were 1.3%, 7% and 27%, the last mostly in a few cases. Cross-sections typically moved under twofold, but at worst by over 10⁵ (in Ge). By the later, fuller set of those repeats, about one in nine distances between the minima, and one in seven Huang–Rhys factors, moved by 10% or more. Searching 26 crossings in all coordinates changed their barriers by about 20% of their mean, and lowered 5 by over 0.1 eV. In a small cell, VASP's HSE06 repeated 172 sums of the two relaxation energies to 0.3% of their mean in the wider gaps, and to 0.5% in the narrower. In one more it ended in another electronic state, and was 55% higher. A barrier that rests on an extended curve is rough. Searching 61 defects again, with three times the random moves, found a lower state at 7 of their 183 stable charges (4%).", "definitions": "Q is the mass-weighted distance along the straight line from the higher charge's minimum (x = 0) to the lower's (x = 1). A charge's relaxation energy is its energy at the other's structure above its own minimum. Its phonon energy is from the cell's curvature along Q about that minimum, and its Huang–Rhys factor counts the phonons in its relaxation. A barrier on the curves is the least classical energy at which the two states meet, with the carrier at its band's edge. Tunnelling or a crossing off the line can make a real activation energy far lower, and a repulsive centre's field adds to it. Marcus's is (released − λ)²/4λ, for the mean relaxation energy λ, where the two are within twofold. A capture is inverted if it releases more than the final charge's relaxation energy. Light's energies are vertical ones, between the level and that band's edge. They're given where they lie in the gap and both charges keep the carrier on the defect, and don't show that it glows. A width is at half height, for a Gaussian. It takes one vibration along the line for all those in the cell, and so is narrower than they would give wherever soft and stiff ones both take part. A cross-section is for direct capture by many phonons alone, into one final structure, and is the coefficient over √(3kT/m), with the density-of-states mass. It leaves out capture through excited or hydrogen-like states, other vibrations, Auger capture and light, so a real one can be far larger. The carrier is taken to be in its band, though many oxides trap holes by themselves. A host's atom between the sites, with an empty site beside it, has sometimes just swung aside by about 1 Å, with its bonds whole. A small v is a vacancy.", "notes_with_values_in_HSE06_unless_they_name_another_method": ["Some of these results are doubtful; see the notes after them."], "band_gap_eV": {"HSE06": 8.11, "DD-r²SCAN": 10.15, "HISS": 9.45, "r²SCAN": 7.15}, "level_above_valence_band_eV": {"HSE06": 6.29, "DD-r²SCAN": 7.55, "HISS": 7.05, "r²SCAN": 5.54}, "distance_between_the_minima_u½Å": {"HSE06": 3.02, "DD-r²SCAN": 2.92, "HISS": 3.02, "r²SCAN": 2.94}, "longest_move_of_an_atom_Å": {"HSE06": 0.3, "DD-r²SCAN": 0.29, "HISS": 0.3, "r²SCAN": 0.29}, "part_of_each_relaxation_energy_from_ions_beyond_the_cell_eV": 0.39, "states": [{"charge": 0, "net_spin_μB": 1, "structure_in_HSE06": "One F lies 0.38 Å from a 4-fold site of O, with 3 Al at 1.80 to 2.10 Å, 1 Ga at 2.30 Å and 1 O at 2.32 Å. One Ga lies on a 6-fold site of Al, with 5 O at 1.93 to 2.25 Å and 1 F at 2.30 Å. Those two atoms are 2.30 Å apart.", "relaxation_energy_eV": {"HSE06": 1.76, "DD-r²SCAN": 1.86, "HISS": 1.89, "r²SCAN": 1.71}, "phonon_energy_meV": {"HSE06": 38, "DD-r²SCAN": 41, "HISS": 40, "r²SCAN": 38}, "Huang_Rhys_factor": {"HSE06": 40.0, "DD-r²SCAN": 40.0, "HISS": 41.0, "r²SCAN": 39.0}}, {"charge": -1, "net_spin_μB": 0, "structure_in_HSE06": "One F lies 0.60 Å from a 4-fold site of O, with 3 Al at 1.77 to 2.05 Å, 1 O at 2.21 Å and 1 Ga at 2.32 Å. One Ga lies 0.41 Å from a 6-fold site of Al, with 5 O at 2.02 to 2.49 Å and 1 F at 2.32 Å. Those two atoms are 2.32 Å apart.", "relaxation_energy_eV": {"HSE06": 1.66, "DD-r²SCAN": 1.82, "HISS": 1.86, "r²SCAN": 1.58}, "phonon_energy_meV": {"HSE06": 35, "DD-r²SCAN": 37, "HISS": 36, "r²SCAN": 35}, "Huang_Rhys_factor": {"HSE06": 40.0, "DD-r²SCAN": 42.0, "HISS": 44.0, "r²SCAN": 38.0}}], "electron_capture": {"reaction": "F_O–Ga_Al(0) + e⁻ → F_O–Ga_Al(-1)", "centre": "neutral", "energy_released_eV": {"HSE06": 1.82, "DD-r²SCAN": 2.6, "HISS": 2.39, "r²SCAN": 1.61}, "barrier_rests_on_an_extended_curve_in": "HSE06", "barrier_on_the_curves_eV": {"HSE06": 0.0, "HISS": 0.05, "r²SCAN": 0.0}, "Marcus's_barrier_eV": {"HSE06": 0.0, "DD-r²SCAN": 0.08, "HISS": 0.04, "r²SCAN": 0.0}, "emitted_light_eV": {"HSE06": 0.16, "DD-r²SCAN": 0.78, "HISS": 0.53}, "absorbed_light_that_frees_the_carrier_eV": {"HSE06": 3.58, "DD-r²SCAN": 4.46, "HISS": 4.28, "r²SCAN": 3.32}, "direct_multiphonon_cross_section_at_300_K_cm²": {"HSE06": 1e-13, "DD-r²SCAN": 9.6e-15, "HISS": 3.7e-14, "r²SCAN": 1.1e-13}, "its_range_among_the_hybrids_in_decades": 1.0, "in_HSE06": {"coupling_eV_per_u½Å": 0.11, "coupling_taken_at": "F_O–Ga_Al(-1)", "Sommerfeld_factor_at_300_K": 1.0, "coefficient_at_300_K_cm³_per_s": 2e-06, "cross_section_cm²": {"150 K": 1.5e-13, "450 K": 8e-14}, "its_activation_energy_near_300_K_eV": -0.02}}, "hole_capture": {"reaction": "F_O–Ga_Al(-1) + h⁺ → F_O–Ga_Al(0)", "centre": "attractive", "energy_released_eV": {"HSE06": 6.29, "DD-r²SCAN": 7.55, "HISS": 7.05, "r²SCAN": 5.54}, "barrier_on_the_curves_eV": {"HSE06": "over 2.5", "DD-r²SCAN": "over 2.5", "HISS": "over 2.5", "r²SCAN": "over 2.5"}, "Marcus's_barrier_eV": {"HSE06": "over 2.5", "DD-r²SCAN": "over 2.5", "HISS": "over 2.5", "r²SCAN": 2.3}, "emitted_light_eV": {"HSE06": 4.53, "DD-r²SCAN": 5.69, "HISS": 5.17, "r²SCAN": 3.83}, "its_width_at_0_K_eV": {"HSE06": 0.69, "DD-r²SCAN": 0.72, "HISS": 0.71, "r²SCAN": 0.69}, "absorbed_light_that_frees_the_carrier_eV": {"HSE06": 7.96, "DD-r²SCAN": 9.37, "HISS": 8.91, "r²SCAN": 7.12}, "doubts_on_the_cross_section": "In HSE06 the capture releases over three times its relaxation energy, where one vibration gives far too little, and other routes usually take over. An attractive centre often captures much faster through its hydrogen-like states.", "direct_multiphonon_cross_section_at_300_K_cm²": {"HSE06": "under 1e-24", "DD-r²SCAN": "under 1e-24", "HISS": "under 1e-24", "r²SCAN": "under 1e-24"}, "in_HSE06": {"coupling_eV_per_u½Å": 0.014, "coupling_taken_at": "F_O–Ga_Al(0)", "Sommerfeld_factor_at_300_K": 15.0}}, "agreement_between_methods": {"the_level_lies": {"in the gap's upper half": "HSE06, DD-r²SCAN, HISS and r²SCAN"}, "the_lower_barrier_on_the_curves_is": {"the electron's": "HSE06, DD-r²SCAN, HISS and r²SCAN"}, "the_electron's_capture_is": {"inverted": "HSE06, DD-r²SCAN, HISS and r²SCAN"}, "the_hole's_capture_is": {"inverted": "HSE06, DD-r²SCAN, HISS and r²SCAN"}, "range_of_λ_among_the_hybrids_as_percent_of_its_mean": 9}, "atoms_in_HSE06": {"orbital_that_takes_the_carrier": "By Löwdin's projections at x = 0.5 and one k-point, which can make like atoms differ, it has 53% on Ga1 (mostly s), 8% on O2 (mostly p) and 7% on O1 (mostly p), and 2% on the half of the atoms that is furthest from the defect.", "bonds_and_near_distances_that_change_most_Å_from_0_to_-1": ["O3–Ga1 2.017 → 2.333", "O4–Ga1 2.210 → 2.455", "O5–Ga1 2.251 → 2.490", "Al3–O6 2.052 → 2.140", "O1–Ga1 1.932 → 2.017", "Al4–O8 1.977 → 2.054"], "columns": "atom | place at x = 0, in Å from the defect's middle | move to x = 1, in Å | moments at x = 0 and 1, in μB | Bader charges likewise", "nearest_atoms": ["F1 | -0.56 0.92 -0.40 | -0.11 0.20 0.02 | 0.09 0.00 | -0.97 -0.99", "Ga1 | 0.56 -0.92 0.40 | -0.07 0.10 -0.28 | 0.44 0.00 | 1.46 0.86", "Al1 | 0.56 2.07 -1.24 | 0.02 0.00 0.01 | 0.01 0.00 | 2.59 2.59", "Al2 | -1.97 0.63 -1.69 | -0.01 0.01 0.02 | 0.01 0.00 | 2.59 2.59", "O1 | 2.33 -0.71 -0.32 | 0.11 -0.01 0.01 | 0.08 0.00 | -1.63 -1.67", "O2 | -0.31 -2.49 -0.33 | -0.04 -0.11 0.00 | 0.09 0.00 | -1.64 -1.68", "O3 | 1.21 -2.12 1.89 | 0.01 -0.01 0.03 | 0.01 0.00 | -1.65 -1.69", "Al3 | -1.96 0.55 1.11 | 0.04 -0.03 0.02 | 0.02 0.00 | 2.59 2.59", "O4 | 1.27 0.49 1.94 | 0.03 0.03 0.06 | 0.05 0.00 | -1.68 -1.70", "O5 | -1.06 -0.77 1.97 | -0.04 0.00 0.08 | 0.06 0.00 | -1.68 -1.71", "O6 | -2.68 1.84 -0.31 | -0.07 0.03 0.00 | 0.00 0.00 | -1.72 -1.71", "O7 | -0.98 1.97 -2.52 | 0.00 0.00 -0.02 | 0.00 0.00 | -1.72 -1.72", "Al4 | 0.47 -3.60 1.02 | 0.01 0.05 0.02 | 0.00 0.00 | 2.59 2.59", "O8 | -0.25 -4.89 -0.30 | 0.01 -0.05 0.01 | 0.01 0.00 | -1.72 -1.72"]}, "curves_in_HSE06": {"columns": "x | Q in u½Å | the cell's energy in eV above its own minimum, of F_O–Ga_Al(0) | of F_O–Ga_Al(-1). Brackets mark a point that the curve leaves out, as one charge's electrons are changing their state there or before it, and a dash one that wasn't obtained.", "points": ["-1.27 | -3.83 | 2.546 | –", "-0.92 | -2.77 | 1.386 | (3.599)", "-0.61 | -1.84 | 0.610 | (2.798)", "-0.31 | -0.93 | 0.152 | (2.031)", "0.00 | 0.00 | 0.000 | 1.267", "0.25 | 0.76 | 0.093 | 0.731", "0.50 | 1.51 | 0.362 | 0.328", "0.75 | 2.27 | 0.790 | 0.082", "1.00 | 3.02 | 1.364 | 0.000", "1.33 | 4.01 | 2.313 | 0.138", "1.69 | 5.09 | 3.572 | 0.593", "2.06 | 6.23 | 5.108 | 1.391", "2.46 | 7.45 | 6.966 | 2.588"]}, "host_crystal": {"primitive_cell_Å": ["-4.7596 0.0000 0.0000", "2.3798 -4.1219 0.0000", "-2.3798 1.3740 4.3321"], "supercell_matrix": [[-2, -3, -1], [0, 2, -1], [3, 0, -1]], "nearest_image_Å": 12.7, "means_over_directions_in_r²SCAN": {"optical_permittivity": 3.1, "static_permittivity": 10.1, "mean_longitudinal_optical_phonon_meV": 108}, "masses_of_one_band_and_valley_in_HSE06": {"electron": {"density_of_states": 0.38, "harmonic_mean": 0.38}, "hole": {"density_of_states": 2.1, "harmonic_mean": 0.9}}}, "notes_on_the_results": {"notes_with_values_in_HSE06_unless_they_name_another_method": ["F_O–Ga_Al(0) is never the lowest charge (a negative U), by at least 0.25 eV: +1 and -1 are equal at 6.55 eV from the valence band's edge."]}, "run_times": ["HSE06 relaxation and search for lower electronic states in our DFT code, 3 runs (190 atoms): 23 to 37 s each on one H100.", "HSE06 in our DFT code: both charges' relaxations, the points of both curves, and the searches for lower electronic states (190 atoms): 331 s on one H100.", "HSE06 relaxation of the perfect supercell, and band edges in the primitive cell, in our DFT code (190 atoms): 22 s on one H200.", "HSE06 electron–phonon couplings with the band edges in our DFT code (190 atoms): 109 s on one H100.", "DD-r²SCAN in our DFT code: both charges' relaxations, the points of both curves, and the searches for lower electronic states (190 atoms): 220 s on one H100.", "DD-r²SCAN relaxation of the perfect supercell, and band edges in the primitive cell, in our DFT code (190 atoms): 15 s on one H100.", "HISS in our DFT code: both charges' relaxations, the points of both curves, and the searches for lower electronic states (190 atoms): 193 s on one H100.", "HISS relaxation of the perfect supercell, and band edges in the primitive cell, in our DFT code (190 atoms): 28 s on one H200.", "r²SCAN in our DFT code: both charges' relaxations, the points of both curves, and the searches for lower electronic states (190 atoms): 739 s on 32 vCPUs (Intel Xeon 6975P-C).", "r²SCAN relaxation of the perfect supercell, and band edges in the primitive cell, in our DFT code (190 atoms): 20 s on 32 vCPUs (Intel Xeon)."]}